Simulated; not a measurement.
{"formula": "Ra2CdO2Cl2", "space_group": "C2/m", "property": "electric field gradients and quadrupole couplings", "method": {"name": "r²SCAN+rVV10", "program": "dft", "known_error": "In our tests on 74 crystals, 83 quadrupole couplings of various elements lay typically 10% from the measured ones, and within 25% four times in five, though small ones can be far off."}, "notes": ["The gradients are for atoms at rest. Vzz is the tensor's principal value of largest size. A coupling is the size of eQVzz/h, for the isotope's tabulated quadrupole moment Q (Stone, IAEA, INDC(NDS)-0833, 2021).", "We haven't compared a gradient at Ra with measurement, so the known error doesn't cover it.", "The values leave out spin–orbit coupling.", "The remaining notes are on the crystal's structure and ground state.", "Nearly all the compounds of Ra from which the hull is built are copies of like elements' compounds, so a missing competing phase is likelier than usual.", "The gap in r²SCAN+rVV10 is typically 20 to 30% too narrow, by our tests."], "structure": {"cell": {"a": 12.358, "b": 4.261, "c": 7.819, "beta": 120.85}, "sites": [["Ra", "4i", 0.1905, 0, 0.7403], ["Cd", "2a", 0, 0, 0], ["O", "4i", 0.1812, 0, 0.0716], ["Cl", "4i", 0.4394, 0, 0.6684]], "relaxed_in": "r²SCAN+rVV10", "starting_structure": "a guess, made by putting other elements into another crystal's structure, with its cell estimated from like compounds, by learned potentials and a fit to DFT's volumes"}, "values": {"sites": {"Ra": {"Vzz_1e21_V_per_m2": 23.2, "asymmetry": 0.47}, "Cd": {"Vzz_1e21_V_per_m2": -36.3, "asymmetry": 0.02}, "O": {"Vzz_1e21_V_per_m2": 8.4, "asymmetry": 0.04, "isotope": "17O", "quadrupole_coupling_size_MHz": 5.2, "highest_NQR_line_MHz": 1.56}, "Cl": {"Vzz_1e21_V_per_m2": 0.95, "asymmetry": 0.73, "Vzz_axis": "along b", "isotope": "35Cl", "quadrupole_coupling_size_MHz": 1.87, "highest_NQR_line_MHz": 1.02}}}, "ground_state": {"method": "r²SCAN+rVV10", "program": "dft", "energy_above_hull_meV_per_atom": 23, "magnetic_order": "none"}, "notes_on_the_results": {"notes": ["By Löwdin's projections, Cl's p orbital along the axis of Vzz holds 1.84 electrons, and the two across it 1.84 each on average. These counts move charge from anions to cations, so they compare only between sites with like neighbours, and to about 0.03 electron. In our tests an imbalance of under 0.2 electron followed the gradient poorly."]}, "run_times": {"this_property": ["r²SCAN+rVV10 single point with electric field gradients (7 atoms, 225 k-points): 23 s on 4 vCPUs (Intel Xeon).", "r²SCAN+rVV10 single point (7 atoms, 225 k-points): 33 s on 4 vCPUs (Intel Xeon).", "Together these used 3.7 vCPU-minutes."]}}